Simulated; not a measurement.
{"material": "amorphous Ti₄₅Ni₃₂Ta₂₃", "family": "amorphous metals", "design": {"base": "Ti", "second": "Ta", "second_percent": 23, "third": "Ni", "third_percent": 32, "fourth": null, "fourth_percent": 0}, "nominal_atomic_percent": {"Ni": 32.0, "Ta": 23.0, "Ti": 45.0}, "method": "One cell of this glass, which learned potentials quenched from the melt and DFT then relaxed. One cell's values scatter about the glass's. So fast a quench leaves more disorder than a real glass has, and the composition may really crystallise or unmix. VASP then calculated the cells in r²SCAN at one k-point, without spin. A cell counts as relaxed if no force is over 0.15 eV/Å. For the moduli, our DFT code relaxed the atoms of this cell further, to a tolerance of 0.01 eV/Å, in r²SCAN at one k-point, at VASP's volume and with spin treated as in VASP. Atoms moved by up to 0.25 Å, so the moduli are of a slightly different structure from the other values'. Our DFT code then relaxed the atoms again under each of six strains, at ±1%. A cell gives no moduli if an atom then moves by over 0.15 Å. One k-point is coarse for a metal, so a finer mesh could move the moduli either way. The moduli are Voigt's averages, an upper bound. Neighbours are counted within the mean of their solid-angle shells, and their means are over the atoms. The mean bond length averages each kind of bond's median. The formation energy is from the elements' crystals and molecules, whose runs had their own cutoff and k-meshes, with no correction.", "check_against_measurements": {"summary": "Against measurements on amorphous metals, this method's mean error, and its root-mean-square error in a change, were: density 3% high and 9% (31 cases); Young's modulus 9% low and 17% (58 cases, and 2 with no value). Over amorphous materials of all sorts, they were 1% high and 2% for 50 bond lengths, and 1% high and 13% for 53 coordination numbers. No formation energy or thermal conductivity was compared. Magnetisations were compared almost only for alloys rich in Fe, Co and Ni. The spins start parallel, so a dilute alloy can keep a moment here and really be no ferromagnet, as Co₄₅Y₅₅ did, with 0.12 T. Moduli for which DFT relaxed the atoms under strain, as here, weren't compared with measurements. In those that were, a learned potential proposed how the atoms shift, which relaxes them less fully, and so gives stiffer values. So this record's method is probably further below measured moduli, on average, than that comparison shows.", "properties": {"density": {"bar": "missed, with an error in a change of 9%, against a bar of 5.5% and 80% for predicting no change", "least_change_taken_as_resolved": "10%"}, "Young's modulus": {"bar": "unchecked", "least_change_taken_as_resolved": "22%"}}}, "atoms_in_the_cell": {"Ni": 33, "Ta": 24, "Ti": 46}, "density_g_per_cm3": 9.013, "youngs_modulus_gpa": 94.668, "mean_coordination": 12.485, "mean_bond_length_angstrom": 2.795, "formation_energy_ev_per_atom": -0.115, "bulk_modulus_gpa": 156.421, "shear_modulus_gpa": 33.831, "failures": [], "structure_from_the_learned_potential": {"cubic_cell_side_angstrom": 11.626, "positions_angstrom": {"Ni": [[9.976, 3.719, 10.176], [8.857, 4.414, 2.742], [6.816, 10.273, 3.984], [2.003, 5.634, 0.767], [11.351, 10.414, 8.781], [5.983, 10.427, 0.175], [1.294, 10.051, 1.273], [7.745, 10.633, 8.003], [8.906, 7.508, 0.291], [3.697, 10.186, 7.751], [2.697, 7.904, 7.224], [6.893, 7.795, 8.504], [8.988, 10.78, 2.981], [11.075, 0.019, 2.076], [4.161, 0.045, 10.337], [7.99, 0.857, 4.51], [10.223, 9.452, 1.038], [5.123, 9.015, 1.945], [9.92, 2.194, 5.368], [0.914, 3.987, 7.754], [4.996, 8.352, 6.734], [6.464, 4.723, 11.484], [4.264, 6.207, 11.257], [1.814, 3.23, 1.12], [10.965, 5.918, 11.182], [1.197, 8.433, 5.237], [1.512, 0.863, 1.362], [3.149, 4.259, 10.477], [8.356, 8.371, 3.866], [3.392, 9.583, 5.391], [2.355, 0.421, 8.47], [5.117, 1.525, 0.615], [10.955, 9.705, 6.205]], "Ta": [[6.604, 3.237, 2.583], [0.835, 2.007, 6.14], [10.884, 0.151, 4.553], [9.381, 1.027, 9.661], [10.264, 7.321, 5.548], [8.357, 5.581, 7.162], [9.792, 6.862, 2.52], [7.789, 5.916, 4.428], [10.982, 2.157, 0.295], [5.646, 9.821, 9.299], [10.918, 8.285, 10.32], [0.738, 6.635, 3.532], [2.294, 4.432, 3.387], [11.511, 11.144, 11.119], [6.257, 7.757, 11.216], [6.785, 0.576, 10.202], [6.629, 6.244, 1.888], [3.267, 6.744, 5.04], [3.46, 8.549, 0.126], [5.893, 5.519, 9.215], [8.917, 0.024, 0.597], [10.86, 5.95, 8.414], [9.44, 8.538, 7.987], [11.408, 4.597, 1.752]], "Ti": [[7.716, 3.449, 9.2], [4.169, 7.737, 9.096], [11.181, 9.265, 3.377], [9.278, 2.025, 2.733], [4.518, 10.877, 3.732], [10.552, 4.545, 4.672], [5.83, 10.561, 6.237], [8.547, 6.443, 9.825], [3.185, 3.73, 5.82], [1.746, 6.787, 10.031], [3.673, 1.919, 2.914], [5.538, 3.424, 7.35], [10.364, 0.316, 7.208], [7.429, 8.127, 6.185], [3.603, 11.17, 1.118], [5.589, 7.961, 4.075], [10.101, 3.172, 7.621], [4.295, 4.115, 1.124], [6.638, 0.438, 2.192], [7.615, 9.175, 1.665], [3.743, 6.653, 2.23], [4.939, 0.848, 8.062], [8.443, 9.69, 10.328], [0.834, 4.082, 10.321], [3.358, 0.839, 5.794], [1.797, 11.33, 3.608], [2.161, 9.849, 9.755], [2.877, 2.739, 8.357], [2.618, 8.86, 3.049], [8.828, 4.913, 0.449], [5.666, 6.029, 6.431], [7.786, 2.451, 0.245], [0.341, 1.567, 9.088], [3.318, 5.428, 7.999], [0.539, 2.253, 3.219], [0.643, 7.707, 1.033], [2.437, 1.679, 10.994], [7.734, 1.301, 7.171], [0.564, 8.23, 7.811], [5.732, 1.631, 4.963], [7.747, 3.397, 5.322], [8.74, 10.318, 5.499], [1.072, 5.824, 6.249], [5.128, 2.856, 10.175], [1.43, 10.698, 6.576], [5.065, 4.745, 3.944]]}}, "structure_relaxed_by_dft": {"cubic_cell_side_angstrom": 11.604, "positions_angstrom": {"Ni": [[9.907, 3.807, 10.058], [8.727, 4.367, 2.797], [6.8, 10.226, 3.923], [1.998, 5.642, 0.743], [11.321, 10.415, 8.748], [6.006, 10.413, 0.145], [1.27, 9.978, 1.177], [7.735, 10.625, 7.936], [8.964, 7.509, 0.351], [3.654, 10.219, 7.767], [2.696, 7.931, 7.202], [6.907, 7.81, 8.496], [9.027, 10.779, 2.988], [11.107, 0.01, 2.075], [4.076, 11.596, 10.178], [7.851, 0.895, 4.394], [10.22, 9.481, 1.03], [5.179, 8.99, 1.924], [9.826, 2.143, 5.374], [1.071, 4.05, 7.917], [5.014, 8.417, 6.724], [6.508, 4.719, 11.467], [4.268, 6.119, 11.114], [1.826, 3.234, 1.096], [10.981, 5.921, 11.242], [1.189, 8.488, 5.213], [1.511, 0.883, 1.335], [3.059, 4.18, 10.419], [8.363, 8.377, 3.881], [3.42, 9.618, 5.388], [2.105, 0.351, 8.534], [5.059, 1.432, 0.517], [10.839, 9.626, 6.204]], "Ta": [[6.462, 3.121, 2.537], [0.841, 2.068, 6.193], [10.972, 0.174, 4.604], [9.323, 1.016, 9.658], [10.252, 7.208, 5.623], [8.306, 5.581, 7.237], [9.777, 6.769, 2.588], [7.731, 5.909, 4.494], [10.889, 2.205, 0.287], [5.677, 9.812, 9.245], [10.998, 8.315, 10.369], [0.725, 6.606, 3.575], [2.312, 4.428, 3.363], [11.501, 11.2, 11.077], [6.217, 7.736, 11.219], [6.75, 0.593, 10.121], [6.644, 6.228, 1.912], [3.249, 6.762, 5.06], [3.465, 8.453, 0.123], [5.952, 5.49, 9.174], [8.92, 0.06, 0.616], [10.838, 5.96, 8.464], [9.428, 8.516, 8.078], [11.381, 4.503, 1.816]], "Ti": [[7.729, 3.365, 9.21], [4.175, 7.738, 9.035], [11.1, 9.191, 3.414], [9.297, 2.025, 2.727], [4.528, 10.92, 3.642], [10.559, 4.46, 4.643], [5.821, 10.582, 6.155], [8.501, 6.448, 9.914], [3.204, 3.721, 5.836], [1.782, 6.752, 9.929], [3.668, 1.971, 2.816], [5.591, 3.452, 7.328], [10.391, 0.36, 7.265], [7.504, 8.141, 6.176], [3.538, 11.095, 1.034], [5.572, 7.952, 4.064], [10.118, 3.248, 7.534], [4.256, 4.137, 1.062], [6.629, 0.417, 2.116], [7.687, 9.127, 1.67], [3.751, 6.618, 2.23], [4.964, 0.844, 7.978], [8.456, 9.699, 10.375], [0.757, 4.135, 10.382], [3.285, 0.825, 5.698], [1.807, 11.206, 3.499], [2.117, 9.791, 9.749], [2.913, 2.58, 8.284], [2.647, 8.79, 3.072], [8.879, 4.855, 0.512], [5.627, 6.103, 6.481], [7.695, 2.458, 0.26], [0.26, 1.699, 9.114], [3.385, 5.349, 8.019], [0.572, 2.23, 3.251], [0.67, 7.661, 1.088], [2.419, 1.667, 10.964], [7.732, 1.306, 7.067], [0.552, 8.211, 7.774], [5.672, 1.669, 4.977], [7.714, 3.378, 5.258], [8.724, 10.441, 5.449], [1.117, 5.765, 6.289], [5.097, 2.903, 10.163], [1.386, 10.655, 6.559], [5.065, 4.72, 3.955]]}}, "run_times": ["tight r²SCAN relaxation in our DFT code, 6 runs (97 to 103 atoms): 53 to 169 s each on 16 vCPUs (AMD EPYC).", "r²SCAN relaxations in our DFT code at a strain of each sign, 27 runs (97 to 103 atoms): 99 to 265 s each on 16 vCPUs (AMD EPYC, Intel Xeon)."]}